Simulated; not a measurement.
{"formula": "Ca2SiSe4", "space_group": "Pnma", "property": "surface energy and band edges", "of": {"face": "(1 0 0)", "termination": "Ca, with 2 Se at 0.80 Å beneath it as cut"}, "method": {"name": "r²SCAN+rVV10 on a slab, with HSE06 for the band edges that are marked so", "program": "dft", "known_error": "In our tests on ten faces, ionisation energies were on average 0.4 eV off in HSE06 and 0.8 in r²SCAN, and up to 1.1 and 1.7 too low (MgO), and seven faces' affinities 0.3 and 0.4 eV off on average, and up to 0.9 and 1.2; the surface energy is untested."}, "notes": ["The band edges are the crystal's own, and leave out the face's states in the gap.", "The cut breaks 10.8 Ca–Se (2.95 Å) bonds per nm², for the two new faces together.", "The slab is bare and stoichiometric. A learned potential (PET-OMat) chose its cut and starting positions, from which r²SCAN+rVV10 relaxed it, with its middle held. A reconstruction may have been missed.", "The remaining notes are on the crystal's structure and ground state.", "The gap in r²SCAN+rVV10 is typically 20 to 30% too narrow, by our tests."], "caution": "Some of these results are doubtful; see the notes after them.", "structure": {"cell": {"a": 14.038, "b": 8.527, "c": 6.521}, "sites": [["Ca", "4a", 0, 0, 0], ["Ca", "4c", 0.2275, 0.25, 0.4767], ["Si", "4c", 0.4074, 0.25, 0.9005], ["Se", "4c", 0.0586, 0.25, 0.7297], ["Se", "4c", 0.4085, 0.25, 0.2464], ["Se", "8d", 0.1702, 0.5399, 0.2606]], "relaxed_in": "r²SCAN+rVV10", "starting_structure": "a calculated one from the Materials Project", "slab": {"atoms": 56, "thickness_A": 28.1, "surface_cell": {"a": 6.52, "b": 8.53, "gamma": 90.0}}}, "values": {"surface_energy_J_per_m2": 0.58, "ionisation_energy_eV": 6.57, "electron_affinity_eV": 3.72, "ionisation_energy_hse06_eV": 6.91, "electron_affinity_hse06_eV": 3.45, "gap_at_face_eV": 2.04, "filled_surface_states_above_valence_top_eV": 0.81, "tensile_surface_stress_averaged_over_directions_N_per_m": -1.0, "outer_atoms_move_out_from_slab_middle_A": {"Ca": -1.44}}, "ground_state": {"method": "r²SCAN+rVV10", "program": "dft", "energy_above_hull_meV_per_atom": 8, "magnetic_order": "none"}, "notes_on_the_results": {"notes": ["Relaxing moves Ca atoms by up to 1.6 Å, so the values are of a face that has rearranged, and may no longer end as it was cut.", "Another cut of this face gives 0.71 J/m².", "The remaining notes are on the crystal's structure and ground state.", "Learned potentials relaxed some other structures of this formula and put them higher, and DFT didn't calculate them, so one may still be lower."]}, "run_times": {"this_property": ["The learned potential PET-OMat, first guess at the structure, which DFT may not use (28 atoms): 9 s on 4 vCPUs (AMD EPYC).", "The learned potential PET-OMat, screening and relaxations of candidate slabs, 3 runs (at most 128 atoms): from 86 s (1 face) to 6.8 min (13 faces) on 16 vCPUs, summing to 11 min.", "r²SCAN+rVV10 relaxation in a fixed cell, 2 runs (28 atoms, 6 k-points, cell with vacuum): 41 s (4 steps) and 78 s (5 steps) on 4 vCPUs.", "r²SCAN+rVV10 relaxation in a fixed cell, 7 runs (cell with vacuum): from 56 s (56 atoms, 6 k-points, 4 steps) to 9.3 min (168 atoms, 4 k-points, 6 steps) on 16 vCPUs (Intel Xeon), summing to 28 min.", "r²SCAN+rVV10 single point, 6 runs: from 24 s (28 atoms, 24 k-points) to 66 s (28 atoms, 12 k-points, cell with vacuum) on 4 vCPUs, summing to 5.2 min.", "r²SCAN+rVV10 single point, 11 runs: from 9 s (28 atoms, 24 k-points) to 6.4 min (168 atoms, 4 k-points, cell with vacuum) on 16 vCPUs, summing to 23 min.", "r²SCAN+rVV10 single point with band energies, 4 runs (cell with vacuum): from 2.8 min (56 atoms, 12 k-points, bands at 16 k-points) to 9.7 min (84 atoms, 10 k-points, bands at 14 k-points) on 16 vCPUs, summing to 25 min.", "r²SCAN+rVV10 single point with band energies (28 atoms, 18 k-points, bands at 1 k-point): 41 s on 4 vCPUs (Intel Xeon).", "HSE06 single point with band energies (28 atoms, 18 k-points, bands at 3 k-points): 63 s on 32 vCPUs (AMD EPYC).", "HSE06 single point, 3 runs (cell with vacuum): from 39 s (28 atoms, 4 k-points) to 2.3 min (56 atoms, 3 k-points) on 16 vCPUs, summing to 4.8 min.", "Together these used 26 vCPU-hours.", "These runs were for 5 cuts of its faces together."]}}